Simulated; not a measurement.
{"formula": "SrCoPuO5", "space_group": "C2/c", "property": "Bader charges", "method": {"name": "r²SCAN+U (U = 2.3 eV on Co and 1 eV on Pu), with Bader's analysis of the density", "program": "our DFT code", "known_error": "In our tests on over 100 crystals, our DFT code's and VASP's mean charges of an element differed by 0.01 e in the median, and by about 0.3 e at most, in perchlorates, where our DFT code's match a calculation with all the electrons."}, "notes": ["Sites are numbered by element in the order of the structure's list, and are given only where an element's atoms differ by 0.05 e or more.", "A Bader charge is not an oxidation state: in a salt it's usually smaller, and in an alloy it also counts how the atoms share the space.", "Our own script averages the atoms' charges, and gives any maximum of the density on a bond between two like atoms of a non-metal or metalloid to those atoms.", "The values leave out spin–orbit coupling.", "The remaining notes are on the crystal's structure and ground state.", "In our tests on oxides, the gap in r²SCAN with a U missed measured ones by 0.5 eV on average, and was about as often too wide as too narrow.", "r²SCAN+U can choose the wrong magnetic order, or give one to a crystal that really has none."], "caution": "The crystal's structure or ground state is in some doubt; see the notes after the results.", "values": {"mean_charges_e": {"Sr": 1.66, "Co": 1.39, "Pu": 2.68, "O": -1.15}, "charges_of_unlike_sites_e": {"O1": -1.13, "O2": -1.19, "O3": -1.11}, "mean_basin_volumes_Å3": {"Sr": 18.0, "Co": 11.8, "Pu": 13.9, "O": 15.6}}, "structure": {"cell": {"a": 7.036, "b": 9.595, "c": 7.939, "beta": 114.72}, "sites": [["Sr", "4e", 0, 0.3283, 0.25], ["Co", "4e", 0, 0.6882, 0.25], ["Pu", "4a", 0, 0, 0], ["O", "4e", 0, 0.0738, 0.25], ["O", "8f", 0.0992, 0.2005, 0.5996], ["O", "8f", 0.1965, 0.4497, 0.9095]], "relaxed_in": "r²SCAN+U (U = 2.3 eV on Co and 1 eV on Pu)", "starting_structure": "a calculated one from the Alexandria database"}, "ground_state": {"method": "r²SCAN+U", "program": "our DFT code", "energy_above_hull_meV_per_atom": 135, "magnetic_order": "ferromagnetic"}, "notes_on_the_results": {"notes": ["The remaining notes are on the crystal's structure and ground state.", "The ground state's moments on plutonium are the spins alone, without the orbital moments that spin–orbit coupling brings. The real moments on plutonium, and their order, may be quite different, or they may vanish."]}, "run_times": {"this_property": ["Our DFT code, r²SCAN+U single point with Bader charges (16 atoms, 160 k-points, spin-polarised): 59 s on 16 vCPUs (Intel Xeon)."]}}